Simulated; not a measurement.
{"formula": "Ti6SiN4", "space_group": "Cmcm", "property": "surface energy and work function", "of": {"face": "(1 3 0)", "termination": "half a plane of Si, with Ti at 0.18 Å beneath it as cut"}, "method": {"name": "r²SCAN on a slab", "program": "dft", "known_error": "In our r²SCAN tests, work functions were 0.2 eV too low on average and up to 0.7 (37 faces of 16 crystals), and five elements' mean surface energies within 21% of measurement; compounds' are untested."}, "notes": ["The surface stress is rough: in our test on one face of a metal, it went from 0.8 to 1.9 N/m with the mesh and the thickness.", "The cut leaves half of one plane on each side, and a face that ends in a whole plane can have very different values.", "The slab is bare and stoichiometric. A learned potential (PET-OMat) chose its cut and starting positions, from which r²SCAN relaxed it. A reconstruction may have been missed, and no other thickness was tried."], "values": {"surface_energy_J_per_m2": 1.56, "work_function_eV": 3.51, "tensile_surface_stress_averaged_over_directions_N_per_m": 3.2, "outer_atoms_move_out_from_slab_middle_A": {"Si": 0.22}}, "structure": {"cell": {"a": 3.082, "b": 10.076, "c": 15.72}, "sites": [["Ti", "4a", 0, 0, 0], ["Ti", "4c", 0, 0.1411, 0.25], ["Ti", "8f", 0, 0.2768, 0.5818], ["Ti", "8f", 0, 0.4596, 0.1499], ["Si", "4c", 0, 0.8338, 0.25], ["N", "8f", 0, 0.0893, 0.1212], ["N", "8f", 0, 0.3616, 0.0384]], "relaxed_in": "r²SCAN", "starting_structure": "a calculated one from the Alexandria database", "slab": {"atoms": 110, "thickness_A": 11.4, "surface_cell": {"a": 6.84, "b": 15.72, "gamma": 90.0}}}, "ground_state": {"method": "r²SCAN", "program": "dft", "energy_above_hull_meV_per_atom": 35, "magnetic_order": "none"}, "notes_on_the_results": {"notes": ["The cut breaks 39.1 Ti–Ti (2.84 to 3.17 Å), 14.9 Ti–N (2.07 to 2.19 Å) and 5.6 Ti–Si (2.48 to 2.54 Å) bonds per nm², for the two new faces together."]}, "run_times": {"this_property": ["The learned potential PET-OMat, first guess at the structure, which DFT may not use (22 atoms): 10 s on 4 vCPUs (Intel Xeon).", "The learned potential PET-OMat, screening and relaxations of candidate slabs, 4 runs: from 36 s (at most 112 atoms, 1 face) to 3.1 min (at most 112 atoms, 13 faces) on 16 vCPUs, summing to 5.2 min.", "r²SCAN relaxation in a fixed cell, 3 runs (cell with vacuum, 6 steps): from 47 s (22 atoms, 84 k-points) to 2.6 min (110 atoms, 18 k-points) on 16 vCPUs, summing to 4.3 min.", "r²SCAN single point, 5 runs: from 40 s (22 atoms, 990 k-points) to 1.9 min (110 atoms, 32 k-points, cell with vacuum) on 16 vCPUs (AMD EPYC), summing to 5.9 min.", "r²SCAN single point (22 atoms, 928 k-points): 10 min on 4 vCPUs (AMD EPYC 7R43).", "Together these used 4.8 vCPU-hours.", "These runs were for 3 cuts of its faces together."]}}